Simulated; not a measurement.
{"formula": "In(NO3)3·5H2O", "space_group": "C2/c", "property": "refractive index and optical absorption", "method": {"name": "r²SCAN+rVV10 by independent particles, moved to HSE06's gap, without excitons, local fields, phonons or spin–orbit coupling", "program": "dft", "known_error": "In our tests on three crystals of molecules or rare-gas atoms the refractive index was 6 to 9% too high, partly because their relaxed cells are denser than the measured ones."}, "notes": ["The nitrate ion also absorbs light near 4.1 eV, by an excitation within the ion, which a band gap leaves out (in water at 303 nm: Holliman et al., 2017, Sci. Rep. 7, 11105).", "The onsets rest on HSE06's gap, which is too narrow in such crystals, and leave out excitons, which lower a real edge and so take back much of that error, or reverse it. In our two tests, that gap lay 0.3 and 0.4 eV above the measured edge of absorption.", "Coordinates of k are in the reciprocal axes of the conventional cell.", "The remaining notes are on the crystal's structure and ground state.", "In a crystal of molecules, the gap in r²SCAN+rVV10 was typically 35 to 45% narrower than by G₀W₀ in our tests."], "structure": {"cell": {"a": 10.147, "b": 9.038, "c": 11.315, "beta": 90.51}, "sites": [["In", "4e", 0, 0.1835, 0.25], ["N", "4e", 0, 0.8822, 0.25], ["N", "8f", 0.2132, 0.4881, 1.0053], ["H", "8f", 0.0419, 0.2941, 0.4815], ["H", "8f", 0.0484, 0.4886, 0.3066], ["H", "8f", 0.0749, 0.171, 0.012], ["H", "8f", 0.2553, 0.1811, 0.1972], ["H", "8f", 0.2437, 0.3315, 0.6636], ["O", "4e", 0, 0.4279, 0.25], ["O", "4e", 0, 0.7474, 0.25], ["O", "8f", 0.0156, 0.2267, 0.0636], ["O", "8f", 0.0632, 0.0432, 0.6739], ["O", "8f", 0.1614, 0.3959, 0.5466], ["O", "8f", 0.1678, 0.4331, 0.9122], ["O", "8f", 0.193, 0.0688, 0.9405], ["O", "8f", 0.2094, 0.2143, 0.2682]], "relaxed_in": "r²SCAN+rVV10", "starting_structure": "a calculated one from the Materials Project"}, "values": {"refractive_index_at_long_wavelengths": 1.59, "electronic_permittivity": 2.52, "refractive_index_at_589_nm": 1.61, "refractive_index_at_589_nm_by_polarisation": {"at 29° from a": 1.55, "at 29° from c": 1.63, "along b": 1.64}, "birefringence_at_long_wavelengths": 0.077, "birefringence_at_589_nm": 0.083, "abbe_number": 47, "onset_of_direct_absorption_at_1_per_μm_eV": 5.79, "onset_above_band_gap_eV": 0.05, "onset_of_direct_absorption_at_10_per_μm_eV": 6.65, "direct_absorption_at_589_nm_per_μm": 0, "efficiency_of_an_ideal_solar_cell_0.5_μm_thick_by_direct_absorption_percent": 0.0}, "ground_state": {"method": "r²SCAN+rVV10", "program": "dft", "energy_above_hull_meV_per_atom": 0, "magnetic_order": "none"}, "notes_on_the_results": {"notes": ["Every transition is moved up by 1.51 eV, which makes the least direct gap 5.75 eV, as in HSE06. That is also its band gap, to within 0.02 eV.", "The transition across r²SCAN+rVV10's least direct gap, at a point near k = (0.13, 0, −0.5), is forbidden or nearly so: its Kane energy 2|p|²/m is under 0.01 eV. The first transition at that point whose mean Kane energy is 1 eV or more lies 1.19 eV higher.", "Some polarisation reaches 1 per μm at 5.76 eV, and at 5.90 eV all of them do, a spread of 0.14 eV. The first polarisation lies along b and the last at 20° from a, 90° apart.", "Up to 13 eV, the mean ε₂, smoothed by 0.1 eV, has peaks of 6.3 at 7.1 eV, 0.61 at 9.4 eV and 1.9 at 12.2 eV."]}, "run_times": {"this_property": ["HSE06 single point with band energies (56 atoms, 16 k-points, bands at 6 k-points): 42 s on 16 vCPUs (Intel Xeon).", "r²SCAN+rVV10 single point with independent-particle optics (56 atoms, 32 k-points, 252 bands, k·p interpolation between the k-points): 31 s on 16 vCPUs (AMD EPYC).", "r²SCAN+rVV10 single point with independent-particle optics (56 atoms, 32 k-points, 1 k-point for the optics, 83 empty bands): 22 s on 16 vCPUs (AMD EPYC).", "Together these used 25 vCPU-minutes."]}}